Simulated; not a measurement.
{"formula": "AgGa7Al3", "space_group": "P3m1", "property": "Bader charges", "method": {"name": "r²SCAN, with Bader's analysis of the density", "program": "our DFT code", "known_error": "In our tests on over 100 crystals, our DFT code's and VASP's mean charges of an element differed by 0.01 e in the median, and by about 0.3 e at most, in perchlorates, where our DFT code's match a calculation with all the electrons."}, "notes": ["Sites are numbered by element in the order of the structure's list, and are given only where an element's atoms differ by 0.05 e or more.", "A Bader charge is not an oxidation state: in a salt it's usually smaller, and in an alloy it also counts how the atoms share the space.", "Our own script averages the atoms' charges, and gives any maximum of the density on a bond between two like atoms of a non-metal or metalloid to those atoms.", "Electrons between the atoms, as in an electride, count as an atom's unless the density has a maximum there."], "values": {"mean_charges_e": {"Ag": -0.67, "Ga": -0.34, "Al": 1.02}, "charges_of_unlike_sites_e": {"Ga1": -0.29, "Ga2": -0.36, "Ga3": -0.34}, "mean_basin_volumes_Å3": {"Ag": 21.2, "Ga": 19.8, "Al": 12.4}}, "structure": {"cell": {"a": 6.134, "c": 6.052}, "sites": [["Ag", "1a", 0, 0, 0], ["Ga", "1b", "1/3", "2/3", 0.3053], ["Ga", "3d", 0.5187, 0.4813, 0.9797], ["Ga", "3d", 0.822, 0.178, 0.3459], ["Al", "3d", 0.1702, 0.8298, 0.6626]], "relaxed_in": "r²SCAN", "starting_structure": "a calculated one from the Alexandria database"}, "ground_state": {"method": "r²SCAN", "program": "our DFT code", "energy_above_hull_meV_per_atom": 115, "magnetic_order": "none"}, "run_times": {"this_property": ["Our DFT code, r²SCAN single point with Bader charges (11 atoms, 486 k-points): 30 s on 4 vCPUs (AMD EPYC)."]}}